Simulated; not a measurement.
{"formula": "MnNbCl6", "space_group": "C2/c", "property": "magnetic ground state among collinear orders", "method": {"name": "r²SCAN+U+rVV10 (U = 1.7 eV on Mn)", "program": "dft", "known_error": "On oxides and halides with a U in our tests, it told rightly whether a magnet has a net moment or is an antiferromagnet in 158 of 184, missed measured ordered moments by 0.3 μB on average, and gave an order to 10 of 11 that really have none. Its competing phases and elements may have used any of our builds. Put on one zero, their energies agreed within 0.13 meV per atom in nine of ten, but about one magnetic run in fifty ended in another state."}, "notes": ["The moments are spins alone, and a site's is that within a sphere whose radius is about 0.4 of its atom's shortest bond. That holds only a third to three quarters of a 4d or 5d ion's spin.", "A label such as Cl3 counts that element's sites, in the structure's order."], "caution": "Some of these results are doubtful; see the notes after them.", "structure": {"cell": {"a": 6.21, "b": 11.044, "c": 11.578, "beta": 90.46}, "sites": [["Mn", "4e", 0, 0.0093, 0.25], ["Nb", "4e", 0, 0.3305, 0.25], ["Cl", "8f", 0.1512, 0.1747, 0.1276], ["Cl", "8f", 0.1698, 0.488, 0.1296], ["Cl", "8f", 0.1871, 0.1596, 0.6291]], "relaxed_in": "r²SCAN+U+rVV10 (U = 1.7 eV on Mn)", "starting_structure": "a calculated one, made by putting other elements into a structure from the Materials Project or the Crystallography Open Database and relaxing it with the learned potential PET-OMat"}, "values": {"magnetic_order": "ferrimagnetic", "kind_of_order_is_decided_in_this_method": true, "net_moment_μB_per_formula_unit": 4.0, "magnetisation_T": 0.23, "site_moments_μB": {"Mn": 4.44, "Nb": -0.61, "Cl3": 0.04}, "list_of_orders": [{"order": "parallel spins", "energy_meV_per_magnetic_atom": 0}, {"order": "the ground state's order (spins opposed in all of the Mn–Nb pairs at 3.67 Å and none of the Mn–Mn pairs at 5.75 Å)", "energy_meV_per_magnetic_atom": 0.7}, {"order": "spins opposed in none of the Mn–Nb pairs at 3.67 Å and half of the Mn–Mn pairs at 5.75 Å", "energy_meV_per_magnetic_atom": 0.8}]}, "ground_state": {"method": "r²SCAN+U+rVV10", "program": "dft", "energy_above_hull_meV_per_atom": 41}, "notes_on_the_results": {"notes": ["By their coarse meshes of k-points, the list's energies can be several meV off.", "The crystal's relaxation began in space group P-31c with 16 atoms in the primitive cell, and didn't keep that symmetry.", "Spins are opposed in all of the Mn–Nb pairs at 3.55 Å and in all at 3.68 Å.", "This is the lowest state found from 17 collinear starts. The list's distances and energies, per Mn or Nb atom, are from rougher runs with fewer k-points, on the structure relaxed from parallel spins. With the two compared states relaxed and with the full k-points, this state lies 6.5 meV per Mn or Nb atom below parallel spins. The list leaves out further states, from +1.2 up.", "This order would keep the crystal's symmetry, but gains by a distortion that changes it, to which another order led.", "The electrons with a U may settle in several states, and this is the lowest that a search found in this cell.", "The crystal has moments on Nb, which has no U, and in our tests on such compounds the gap in r²SCAN+U+rVV10 was typically a third of HSE06's."]}}